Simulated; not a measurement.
{"formula": "Ag8SiS6", "space_group": "Pna2_1", "property": "relaxed structure and ground state", "method": {"name": "r²SCAN0", "program": "dft", "in_general": "The crystal is relaxed with density functional theory in a plane-wave PAW code, using r²SCAN0, a hybrid of r²SCAN with a quarter of exact exchange, with spin. DFT starts from a learned potential's guess (PET-MAD or PET-OMat) where that lies near the starting structure, and from the starting structure too where the guess goes far. A few collinear magnetic orders are tried wherever a moment survives, and the relaxation keeps the starting symmetry unless such an order lowers it. All this is at 0 K, for perfectly ordered crystals, without zero-point energy, spin–orbit coupling, a Hubbard U or long-range dispersion forces. Here r²SCAN relaxes each crystal first and searches its magnetic orders. r²SCAN0 then relaxes it again on a coarser k-mesh, and its energy is corrected to the usual mesh by the change that r²SCAN shows between the two. In HSE06, where we tested it, that leaves an error of about 2 meV per atom in an insulator, and up to 20 in a metal. Where both functionals give a crystal no moments and a gap of over 0.15 eV, and r²SCAN shows that the coarser mesh displaces its structure, that is corrected in the same way.", "caveats": ["r²SCAN0 is meant for wide gaps. In our tests, those that it put under 5 eV were 0.8 eV too wide on average."]}, "values": {"volume_Å3_per_atom": 19.96, "density_g_per_cm3": 6.01, "formation_energy_eV_per_atom": -0.385, "band_gap_eV": 2.61, "least_direct_gap_eV": 2.61, "magnetic_order": "none"}, "structure": {"cell": {"a": 15.108, "b": 7.483, "c": 10.592}, "sites": [["Ag", "4a", 0.0151, 0.0068, 0], ["Ag", "4a", 0.0617, 0.2269, 0.232], ["Ag", "4a", 0.0692, 0.5603, 0.9164], ["Ag", "4a", 0.0849, 0.5964, 0.5869], ["Ag", "4a", 0.1294, 0.2366, 0.7676], ["Ag", "4a", 0.2261, 0.9947, 0.9768], ["Ag", "4a", 0.2281, 0.8784, 0.5825], ["Ag", "4a", 0.2414, 0.6228, 0.7998], ["Si", "4a", 0.1236, 0.7284, 0.2458], ["S", "4a", 0.0085, 0.7269, 0.1304], ["S", "4a", 0.1135, 0.8105, 0.7617], ["S", "4a", 0.121, 0.4989, 0.3644], ["S", "4a", 0.123, 0.2614, 0.0043], ["S", "4a", 0.127, 0.9583, 0.3657], ["S", "4a", 0.2364, 0.7268, 0.1273]], "relaxed_in": "r²SCAN0", "starting_structure": "a measured one from the Crystallography Open Database", "before_relaxation": {"space_group": "Pna2_1", "cell": {"a": 15.024, "b": 7.428, "c": 10.533}, "sites": [["Ag", "4a", 0.0158, 0.0078, 0], ["Ag", "4a", 0.0637, 0.2269, 0.2363], ["Ag", "4a", 0.0714, 0.5629, 0.9174], ["Ag", "4a", 0.0784, 0.5937, 0.5898], ["Ag", "4a", 0.1269, 0.2193, 0.7771], ["Ag", "4a", 0.2237, 0.9933, 0.9751], ["Ag", "4a", 0.2279, 0.8862, 0.5801], ["Ag", "4a", 0.2399, 0.6138, 0.7905], ["Si", "4a", 0.1235, 0.7294, 0.2498], ["S", "4a", 0.01, 0.7291, 0.1302], ["S", "4a", 0.114, 0.811, 0.7609], ["S", "4a", 0.1222, 0.4943, 0.3654], ["S", "4a", 0.1227, 0.2663, 0.0009], ["S", "4a", 0.1277, 0.9569, 0.3667], ["S", "4a", 0.2358, 0.7335, 0.1281]]}}, "measured": ["Measured at an unlisted temperature: a = 15.024 Å, b = 7.428 Å and c = 10.533 Å (Zeitschrift für Naturforschung B 32, 373, 1977; COD 7209375). The relaxed volume is 1.9% larger. In the measured cell, the relaxed fractional coordinates put every atom within 0.17 Å of its measured place. One Ag atom's 2 nearest Ag in the measured crystal lie at a mean of 3.09 Å, and in the relaxed one the same atoms lie at a mean of 3.21 Å. Either the calculation or the measurement may be at fault, since published coordinates are often much less sure than the cell."], "notes_on_the_results": {"notes": ["Relaxed Ag₈SiS₆: space group Pna2_1, 60 atoms in the primitive cell, 19.96 Å³ per atom, 6.01 g/cm³", "Neighbours: Ag1 has 4 S (2 at 2.51, 1 at 2.59 and 1 at 3.28 Å) and 2 Ag at 3.04 and 3.20 Å [AgS₄, with angles of 90 to 131°; 1 more S at 3.65 Å]. Ag2 has 4 S at 2.60 to 2.68 Å and 4 Ag at 3.00 to 3.20 Å [AgS₄ tetrahedron, angles 100 to 118°]. Ag3 has 4 S at 2.55 to 2.96 Å and 4 Ag at 2.92 to 3.20 Å. Ag4 has 3 S (1 at 2.49, 1 at 2.53 and 1 at 2.84 Å, the nearest two 147° apart) and 4 Ag at 3.00 to 3.18 Å. Ag5 has 4 S (2 at 2.52, 1 at 2.55 and 1 at 3.20 Å) and 2 Ag at 3.03 and 3.21 Å [AgS₄, with angles of 91 to 128°]. Ag6 has 4 S (3 at 2.55 to 2.60 and 1 at 3.16 Å) and 4 Ag at 3.16 to 3.21 Å. Ag7 has 4 S at 2.55 to 2.82 Å and 3 Ag (1 at 3.00, 1 at 3.02 and 1 at 3.16 Å) [AgS₄, with angles of 93 to 139°]. Ag8 has 2 S at 2.42 and 2.44 Å (172° apart) and 3 Ag (1 at 2.92, 1 at 3.00 and 1 at 3.16 Å). Si has 4 S (1 at 2.12, 2 at 2.13 and 1 at 2.14 Å) [SiS₄ tetrahedron]. S1 and S5 have 1 Si at 2.13 to 2.14 Å and 4 Ag at 2.44 to 2.84 Å. S2 has 8 Ag (5 at 2.42 to 2.68 and 3 at 3.16 to 3.28 Å). S3 has 1 Si at 2.13 Å and 4 Ag (3 at 2.53 to 2.63 and 1 at 2.96 Å). S4 has 6 Ag at 2.51 to 2.60 Å. S6 has 1 Si at 2.12 Å and 3 Ag (1 at 2.52, 1 at 2.57 and 1 at 2.70 Å). The shortest Ag–Si distance is 3.63 Å.", "DFT ends in this structure both from the starting structure and from a learned potential's guess. Those two relaxations were in r²SCAN, from whose result r²SCAN0 went on.", "Formation energy: −0.385 eV per atom, from fcc Ag (space group Fm-3m), Si (space group Fd-3m) and orthorhombic S₈ (space group Fddd).", "Magnetism: no moments.", "r²SCAN had relaxed the crystal to 19.83 Å³ per atom.", "Band gap (r²SCAN0): 2.61 eV, direct, at Γ. On this structure r²SCAN's gap is 1.07 eV, and direct. r²SCAN0 is meant for wide gaps. In our tests, those that it put under 5 eV were 0.8 eV too wide on average."]}, "run_times": {"this_calculation": ["The learned potential PET-MAD, first guess at the structure, which DFT may not use (60 atoms): 17 s on 4 vCPUs (Intel Xeon).", "r²SCAN single point, 4 runs (60 atoms): from 45 s (36 k-points) to 67 s (32 k-points) on 16 vCPUs (AMD EPYC), summing to 3.6 min.", "r²SCAN single point (60 atoms, 4 k-points): 35 s on 4 vCPUs (AMD EPYC).", "r²SCAN relaxation, 2 runs (60 atoms): 26 s (8 k-points, 5 steps) and 82 s (12 k-points, 7 steps) on 16 vCPUs.", "r²SCAN0 relaxation (60 atoms, 4 k-points, 7 steps): 4.6 min on 32 vCPUs (Intel Xeon).", "r²SCAN single point with band energies, 2 runs (60 atoms, 12 k-points): 35 s (bands at 4 k-points) and 82 s (bands at 28 k-points) on 16 vCPUs (AMD EPYC).", "r²SCAN0 single point (60 atoms, 4 k-points): 45 s on 32 vCPUs (AMD EPYC).", "Together these used 4.9 vCPU-hours."]}}